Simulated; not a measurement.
{"formula": "FeCo5", "space_group": "P-62m", "property": "electric field gradients and quadrupole couplings", "method": {"name": "r²SCAN", "program": "dft", "known_error": "In our tests on 74 crystals, none a known magnet or with a U, 83 quadrupole couplings lay typically 10% from the measured ones, but small ones can be far off, and in four salts with nearly degenerate d orbitals Fe's Mössbauer splittings were mostly 1.6 to 3 times too large."}, "notes": ["The gradients are for atoms at rest. Vzz is the tensor's principal value of largest size. A coupling is the size of eQVzz/h, for the isotope's tabulated quadrupole moment Q (Stone, IAEA, INDC(NDS)-0833, 2021). A site's number counts its element's sites in the structure's order.", "The gradients are those of the magnetic state, whose order, uneven filling of the orbitals or slight distortion can give a site a gradient or an asymmetry that the structure's symmetry forbids. Where it makes a site's atoms differ, the largest is given. An NQR line leaves out the hyperfine field of that order, which would split it.", "The remaining notes are on the crystal's structure and ground state.", "r²SCAN puts the magnetic metals Cr, Fe and Co too low in energy beside many of their compounds, so one that has been made can seem unstable, most of all where that element is among its competing phases.", "r²SCAN can give a metal moments that are too large, or that the real one lacks, and can choose the wrong order."], "caution": "Some of these results are doubtful; see the notes after them.", "structure": {"cell": {"a": 4.285, "c": 4.097}, "sites": [["Fe", "1a", 0, 0, 0], ["Co", "2c", "1/3", "2/3", 0], ["Co", "3g", 0.3371, 0, 0.5]], "relaxed_in": "r²SCAN", "starting_structure": "a calculated one from the Alexandria database"}, "values": {"sites": {"Fe": {"Vzz_1e21_V_per_m2": 0.45, "asymmetry": 0.0}, "Co1": {"Vzz_1e21_V_per_m2": 1.04, "asymmetry": 0.0, "Vzz_axis": "along c", "isotope": "59Co", "quadrupole_coupling_size_MHz": 10.6, "highest_NQR_line_MHz": 2.27}, "Co2": {"Vzz_1e21_V_per_m2": 0.83, "asymmetry": 0.68, "Vzz_axis": "at right angles to c", "isotope": "59Co", "quadrupole_coupling_size_MHz": 8.47, "highest_NQR_line_MHz": 1.73}}}, "ground_state": {"method": "r²SCAN", "program": "dft", "energy_above_hull_meV_per_atom": 131, "magnetic_order": "ferromagnetic"}, "notes_on_the_results": {"notes": ["By Löwdin's projections, Co1's d orbitals hold 7.79 electrons, and dxy + dx²−y² − (dxz + dyz)/2 − dz² is +0.05, with z along the axis of Vzz; Co2's d orbitals hold 7.78 electrons, and dxy + dx²−y² − (dxz + dyz)/2 − dz² is +0.03, with z along the axis of Vzz. These counts move charge from anions to cations, so they compare only between sites with like neighbours, and to about 0.03 electron. A positive imbalance makes Vzz more positive, but uneven p orbitals, which aren't counted, often outweigh it.", "At Fe, a coarser mesh of k-points may change the gradient by up to a quarter, or by 0.04 × 10²¹ V/m² where it is small.", "The remaining notes are on the crystal's structure and ground state.", "Another structure of this formula, one from Alexandria in space group Cmmm, lies 72 meV per atom below the crystal."]}, "run_times": {"this_property": ["r²SCAN single point with electric field gradients (6 atoms, 7,220 k-points, spin-polarised): 84 s on 16 vCPUs (AMD EPYC).", "r²SCAN single point with electric field gradients (6 atoms, 3,600 k-points, spin-polarised): 2.5 min on 4 vCPUs (AMD EPYC).", "r²SCAN single point (6 atoms, 12×12×12 k-mesh, spin-polarised): 1.7 min on 4 vCPUs (AMD EPYC).", "Together these used 39 vCPU-minutes."]}}